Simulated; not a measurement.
{"material": "amorphous Sn₄₇Zn₄₀In₁₃ oxide", "nominal_atomic_percent": {"In": 5.13, "O": 60.55, "Sn": 18.54, "Zn": 15.78}, "how_its_cells_were_made": "The learned potential PET-MAD-S 1.6 cooled 6 melts of about 100 atoms (starting temperature 3100 to 3800 K) at 69 to 650 K/ps, with its pressure corrected to DFT's, to 45% of their starting temperature, and then to 300 K in a few ps. VASP, in r²SCAN+rVV10 without spin, then relaxed each glass's atoms and volume at 0 K. Springs kept the hot anions from pairing. So fast a quench leaves more disorder than a real glass has, and the composition may really crystallise or unmix.", "cell": "Number 6 of 6. One cell's values scatter about the glass's.", "atoms_in_the_cell": {"In": 4, "O": 60, "Sn": 19, "Zn": 16}, "structure": {"method": "A learned potential's quench, last relaxed in r²SCAN+rVV10 by our DFT code.", "cubic_cell_side_angstrom": 10.671, "positions_angstrom": {"In": [[1.95, 4.89, 4.79], [10.05, 3.33, 10.39], [5.47, 1.2, 10.3], [3.9, 9.85, 7.59]], "O": [[0.1, 3.53, 1.66], [8.14, 4.05, 2.17], [8.48, 3.06, 5.0], [4.44, 9.22, 3.23], [6.86, 2.11, 8.93], [4.61, 0.89, 6.8], [7.29, 9.07, 1.8], [9.27, 1.44, 10.45], [9.2, 6.42, 1.44], [8.98, 1.16, 2.69], [7.28, 8.38, 7.69], [6.2, 6.97, 10.37], [3.7, 6.47, 3.41], [6.25, 3.5, 6.66], [0.22, 3.53, 4.28], [1.59, 1.3, 2.65], [4.81, 8.78, 5.87], [6.67, 1.3, 1.41], [0.7, 4.54, 6.6], [9.25, 2.8, 7.93], [1.28, 7.65, 0.48], [1.36, 1.74, 6.92], [0.93, 5.91, 3.09], [6.04, 3.58, 3.85], [1.9, 8.45, 3.1], [3.85, 7.67, 0.79], [8.0, 5.47, 7.03], [7.83, 0.36, 6.83], [7.4, 10.37, 9.94], [9.92, 8.99, 6.1], [10.06, 10.31, 8.43], [2.18, 10.27, 0.96], [6.62, 6.66, 2.4], [3.48, 3.65, 5.81], [2.12, 10.46, 8.88], [2.91, 3.81, 3.19], [3.85, 0.99, 4.21], [3.97, 2.72, 8.79], [6.94, 0.76, 4.43], [3.17, 5.22, 8.79], [5.68, 4.61, 9.13], [9.51, 9.21, 3.44], [10.09, 9.77, 0.75], [1.27, 2.25, 10.34], [3.93, 2.33, 0.77], [8.79, 5.97, 4.17], [7.35, 8.57, 4.81], [0.32, 7.34, 8.33], [0.25, 5.09, 9.82], [5.06, 6.3, 7.28], [3.3, 8.04, 8.61], [6.05, 6.04, 4.87], [4.74, 10.01, 9.73], [2.27, 9.41, 6.14], [8.79, 7.81, 9.69], [2.44, 6.69, 5.77], [8.28, 4.56, 10.08], [10.18, 0.93, 5.28], [5.45, 4.62, 1.18], [2.58, 4.86, 0.8]], "Sn": [[2.95, 9.09, 10.31], [8.48, 0.9, 8.65], [8.64, 10.24, 5.06], [7.2, 5.53, 0.8], [4.45, 4.33, 7.41], [10.34, 2.86, 6.16], [7.46, 4.01, 8.34], [6.3, 7.46, 6.24], [2.07, 2.91, 1.57], [2.4, 6.66, 1.88], [9.92, 4.84, 2.9], [8.2, 7.72, 3.12], [3.21, 8.15, 4.61], [4.13, 4.1, 10.4], [7.39, 2.32, 3.04], [8.33, 0.01, 1.11], [10.33, 6.87, 10.39], [9.33, 8.44, 7.88], [7.42, 4.69, 5.24]], "Zn": [[6.36, 1.54, 6.4], [0.59, 0.3, 10.38], [3.02, 10.61, 2.7], [5.2, 5.33, 3.08], [1.84, 7.73, 7.24], [10.65, 1.68, 3.46], [4.7, 6.74, 9.15], [0.66, 10.48, 6.71], [2.29, 1.77, 8.73], [5.34, 10.35, 4.51], [5.45, 8.22, 1.79], [6.89, 8.57, 9.72], [0.48, 9.3, 2.23], [3.02, 1.6, 5.9], [4.28, 2.82, 3.98], [1.29, 5.21, 8.24]]}}, "density": {"method": "The volume that VASP's r²SCAN+rVV10 gave after the learned potential's quench.", "known_error": "It was 4% from the measured density (root mean square) in 45 oxide glasses and dense films.", "g_per_cm3": 6.45}, "thermal_conductivity": {"method": "Calculated by the harmonic theory of Allen and Feldman, in r²SCAN+rVV10 without spin, by our plane-wave PAW DFT code. That relaxed the cell's atoms again at its volume, to 0.003 eV/Å, and found its force constants by perturbation theory, at 500 eV and Γ. They were interpolated to 4×4×4 wavevectors, with the long-ranged forces of the Born charges. A mode's diffusivity sums its couplings to the others by the heat flux, and we gave that sum's delta function a Gaussian's standard deviation of 1 meV, which is four spacings of the lower half of the modes. The modes have Bose–Einstein statistics, and the structure is frozen at every temperature. Anharmonicity, the long free paths of sound waves, any electrons' heat and a film's interfaces are left out.", "known_error": "It usually reads low, and it failed its check on films. For about 55 bulk oxide glasses at room temperature, it gave a median 0.8 of the measured value, and 0.65 to 1.1 for eight in ten. About a quarter of those were measured as diffusivities, which we multiplied by our own heat capacities. For 19 oxide and nitride films the median was 0.8 too, but that range was 0.5 to 1.6, and it predicted the changes between one laboratory's films no better than assuming none. In–Zn and In–Ga–Zn oxides read 0.45 to 0.75, and no oxide of Hf or Zr could be checked. Other temperatures are nearly unchecked, and the cold values can be much lower still, as Si₃N₄'s was at 100 K.", "at_300_k_w_per_m_k": 0.835, "along_x_y_and_z_at_300_k_w_per_m_k": [0.814, 0.803, 0.889], "by_temperature_w_per_m_k": {"100 K": 0.467, "150 K": 0.618, "200 K": 0.719, "250 K": 0.788, "300 K": 0.835, "400 K": 0.893, "500 K": 0.924, "600 K": 0.942}}, "dielectric_response": {"method": "Perturbation theory in r²SCAN+rVV10 by our DFT code, on a shifted 2×2×2 mesh, with the ions' part from the harmonic modes at Γ. One soft mode can dominate that part in a cell.", "known_error": "These weren't themselves checked against measurements. In 356 oxide cells both constants were a median 2% above those of a method in VASP, whose static constant erred by about 25% against measured oxides. That one was 1.6 to 1.8 times too high for five of nine films with much La or Zr, and only 0.4 to 0.6 of the four highest measured constants, those of Nb₂O₅, SrTa₂O₆, LaLuO₃ and a bismuth borate.", "electronic_dielectric_constant": 4.38, "static_dielectric_constant": 18.7, "mean_born_charges_e": {"In": 3.37, "O": -2.09, "Sn": 4.04, "Zn": 2.22}}, "notes_on_the_results": {"remarks": ["2 of the 6 melts showed Bragg peaks at first, and ended amorphous only when cooled again, faster."]}, "run_times": ["r²SCAN+rVV10 relaxation, perturbation theory with a field and Allen–Feldman sums in our DFT code (99 atoms): 667 s on 16 vCPUs (AMD EPYC)."]}